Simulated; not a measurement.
{"formula": "PtOF2", "space_group": "Pca2_1", "property": "Seebeck coefficient against doping and temperature", "of": {"carriers": "holes"}, "method": {"name": "Boltzmann equation at a constant relaxation time, on HSE06's bands with spin–orbit coupling, as our own script fitted them to its levels and r²SCAN's", "program": "The DFT code and BoltzTraP2 26.3.1", "known_error": "In our tests on 16 doped crystals with gaps under 1 eV in r²SCAN, it missed 66 measured coefficients by 20 μV/K in the median, and nine in ten by under 70."}, "notes": ["BoltzTraP2 interpolated the bands from 122 k-points that symmetry leaves distinct, and misses further points near the edges by about 2 meV.", "Each mass is that of one parabolic band with as many holes and the same conductivity or Seebeck coefficient.", "While one sign of carrier conducts, the coefficient depends on how the relaxation time changes with energy, and not on its length. The second set of values has scattering in proportion to the density of states, which in doped crystals missed measurements by more, nearly always falling short, and sometimes had the wrong sign.", "Doping only moves the Fermi level in the static crystal's bands, which is crude at 10²¹ per cm³. Phonon drag and polarons are left out, and whether the crystal can be so doped or so heated isn't calculated.", "The remaining notes are on the crystal's structure and ground state.", "With spin–orbit coupling a gap in r²SCAN+rVV10 is usually too narrow, so it needn't be nearer the real one than the gap without."], "caution": "Some of these results are doubtful; see the notes after them.", "values": {"net_doping_per_cm3": [1e+18, 1e+19, 1e+20, 1e+21], "seebeck_coefficient_microvolt_per_K": {"300 K": [715, 517, 320, 133], "600 K": [780, 582, 384, 187], "900 K": [815, 617, 419, 221]}, "seebeck_coefficient_with_scattering_by_density_of_states_microvolt_per_K": {"300 K": [672, 474, 278, 97], "600 K": [746, 548, 350, 156], "900 K": [787, 588, 390, 194]}, "seebeck_coefficient_by_axis_microvolt_per_K": {"a": {"300 K": [719, 521, 323, 139], "600 K": [791, 593, 395, 200], "900 K": [830, 631, 433, 236]}, "b": {"300 K": [677, 479, 285, 130], "600 K": [790, 592, 395, 210], "900 K": [838, 640, 442, 247]}, "c": {"300 K": [716, 517, 320, 130], "600 K": [772, 574, 375, 176], "900 K": [803, 604, 406, 207]}}, "conductivity_over_relaxation_time_1e18_per_ohm_m_s": {"300 K": [0.0043, 0.043, 0.43, 3.9], "600 K": [0.0033, 0.033, 0.32, 3.0], "900 K": [0.0025, 0.025, 0.25, 2.3]}, "conductivity_over_relaxation_time_by_axis_1e18_per_ohm_m_s": {"a": {"300 K": [0.0049, 0.049, 0.49, 4.4], "600 K": [0.0039, 0.039, 0.39, 3.6], "900 K": [0.0032, 0.032, 0.32, 3.0]}, "b": {"300 K": [0.00046, 0.0046, 0.044, 0.31], "600 K": [0.00031, 0.0031, 0.031, 0.28], "900 K": [0.00026, 0.0026, 0.026, 0.25]}, "c": {"300 K": [0.0076, 0.076, 0.75, 6.8], "600 K": [0.0055, 0.055, 0.55, 5.0], "900 K": [0.0041, 0.041, 0.4, 3.7]}}, "fermi_level_below_the_valence_band_top_eV": {"300 K": [-0.16, -0.1, -0.04, 0.04], "600 K": [-0.37, -0.25, -0.13, 0.0], "900 K": [-0.6, -0.42, -0.24, -0.05]}, "conductivity_mass_in_electron_masses": {"300 K": [6.5, 6.5, 6.6, 7.3], "600 K": [8.7, 8.7, 8.7, 9.5], "900 K": [11, 11, 11, 12]}, "seebeck_mass_in_electron_masses": {"300 K": [5.6, 5.6, 5.5, 5.2], "600 K": [4.6, 4.6, 4.6, 4.3], "900 K": [4.0, 4.0, 4.0, 3.8]}, "highest_power_factor_over_relaxation_time_1e10_W_per_m_K2_s": {"300 K": 7.2, "600 K": 10, "900 K": 11}, "doping_at_that_power_factor_per_cm3": {"300 K": 6e+20, "600 K": 1e+21, "900 K": 1e+21}, "seebeck_coefficient_at_that_power_factor_microvolt_per_K": {"300 K": 168, "600 K": 187, "900 K": 221}, "gap_of_these_bands_eV": 2.24}, "structure": {"cell": {"a": 4.895, "b": 7.478, "c": 4.938}, "sites": [["Pt", "4a", 0.007, 0.1625, 0], ["O", "4a", 0.1461, 0.0721, 0.3508], ["F", "4a", 0.1541, 0.3816, 0.1218], ["F", "4a", 0.1644, 0.7339, 0.1675]], "relaxed_in": "r²SCAN+rVV10", "starting_structure": "a calculated one from the Open Quantum Materials Database"}, "ground_state": {"method": "r²SCAN+rVV10", "program": "dft", "energy_above_hull_meV_per_atom": 40, "magnetic_order": "none"}, "notes_on_the_results": {"notes": ["The holes are so heavy that they may hop rather than move in bands, which the calculation assumes.", "The bands are r²SCAN's, corrected by a fit to HSE06's own levels at 40 k-points. Near the edges the fit misses a point that is left out of it by about 3 meV, on average.", "The bands have a gap of 2.24 eV, against a gap of 0.84 eV in r²SCAN with spin–orbit coupling.", "Within 0.3 eV of their top, the valence bands have maxima at a point near k = (0.5, 0.46, 0.4) (2 valleys, in one spin–orbit branch), at the zone-boundary point k = (0.5, 0.5, 0.5) (one valley, in one spin–orbit branch, 0.02 eV lower), at the zone-boundary point k = (0, 0.5, 0) (one valley, in one spin–orbit branch, 0.14 eV lower), at a point near k = (0.18, 0.48, 0.06) (2 valleys, in one spin–orbit branch, 0.24 eV lower) and further off at other points. Here k is in the reciprocal axes of the conventional cell. Valleys with a barrier of under 15 meV between them count as one. Where the coupling parts the spins, a valley that is named for a point may lie beside it.", "The values without an axis are for grains of all orientations side by side. It can conduct under 5% as well along b as it does at best, so the coefficient there is of little use.", "The highest power factor is sought among the dopings of 10¹⁷ to 10²¹ per cm³ that give the coefficient the carriers' own sign, and leave the Fermi level within 0.5 eV of the gap. At 600 and 900 K it is still rising at one of those limits.", "The remaining notes are on the crystal's structure and ground state.", "In our tests on compounds of Rh, Ir, Pd, Pt or Au with oxygen or a halogen, so narrow a gap in r²SCAN+rVV10 was typically 45 to 65% narrower than HSE06's, which may itself be too wide."]}, "run_times": {"this_property": ["r²SCAN single point, 2 runs (16 atoms): 10 s (75 k-points) and 19 s (216 k-points) on 4 vCPUs (AMD EPYC).", "r²SCAN single point with band energies (16 atoms, 75 k-points, bands at 95 k-points): 14 s on 16 vCPUs (AMD EPYC).", "r²SCAN single point with band energies (16 atoms, 75 k-points, bands at 28 k-points): 15 s on 4 vCPUs (AMD EPYC).", "r²SCAN+SOC single point with band energies, 4 runs (16 atoms, 75 k-points): from 15 s (bands at 10 k-points) to 46 s (bands at 60 k-points) on 16 vCPUs (Intel Xeon), summing to 2.2 min.", "Gaussian-process model of a hybrid's correction to the bands, 3 runs: 1 s each on 4 vCPUs (AMD EPYC), summing to 3 s.", "HSE06+SOC single point with band energies, 2 runs (16 atoms, 24 k-points, light settings): 2.8 min (bands at 12 k-points) and 4.5 min (bands at 18 k-points) on 16 vCPUs (Intel Xeon).", "BoltzTraP2, band interpolation and Boltzmann transport (16 atoms, 20 bands, 122 irreducible k-points): 4 s on 4 vCPUs (AMD EPYC).", "BoltzTraP2, band interpolation and search for valleys (16 atoms, 20 bands, 122 irreducible k-points): 2 s on 4 vCPUs (AMD EPYC).", "Together these used 2.7 vCPU-hours."]}}